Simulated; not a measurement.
{"formula": "BaSr2Bi2", "space_group": "P-3m1", "property": "Seebeck coefficient against doping and temperature", "of": {"carriers": "holes"}, "method": {"name": "Boltzmann equation at a constant relaxation time, on r²SCAN's bands with spin–orbit coupling and without rVV10", "program": "The DFT code and BoltzTraP2 26.3.1", "known_error": "In our only tests with gaps over 1 eV in r²SCAN, on three oxides and TiCoSb, whose gaps reach 2.2 eV, it fell short of all 14 measured coefficients, typically by a third. Our checks add no k-points between the lines that a note describes, so a value can occasionally be off by several times what they show, above all where many bands cross near an edge, as in a supercell."}, "notes": ["Each mass is that of one parabolic band with as many holes and the same conductivity or Seebeck coefficient. Those are of the holes alone, and count the undoped crystal's own among them.", "The values without an axis are for grains of all orientations side by side.", "While one sign of carrier conducts, the coefficient depends on how the relaxation time changes with energy, and not on its length. The second set of values has scattering in proportion to the density of states, which in doped crystals missed measurements by more, nearly always falling short, and sometimes had the wrong sign.", "Doping only moves the Fermi level in the static crystal's bands, which is crude at 10²¹ per cm³. Phonon drag and polarons are left out, and whether the crystal can be so doped or so heated isn't calculated.", "The remaining notes are on the crystal's structure and ground state.", "Without spin–orbit coupling, the gap in r²SCAN+rVV10 of a compound of Pb, Bi or Po can be far wider than the real one, as it is in PbTe and Bi₂Te₃.", "With spin–orbit coupling a gap in r²SCAN+rVV10 is usually too narrow, so it needn't be nearer the real one than the gap without."], "caution": "Some of these results are doubtful; see the notes after them.", "values": {"net_doping_per_cm3": [1e+18, 1e+19, 1e+20, 1e+21], "seebeck_coefficient_microvolt_per_K": {"300 K": [477, 285, 130, 70], "600 K": [622, 426, 243, 109], "900 K": [431, 500, 310, 140]}, "seebeck_coefficient_with_scattering_by_density_of_states_microvolt_per_K": {"300 K": [389, 198, 48, -31], "600 K": [516, 319, 134, 1], "900 K": [400, 396, 205, 42]}, "seebeck_coefficient_by_axis_microvolt_per_K": {"a": {"300 K": [520, 331, 188, 110], "600 K": [700, 503, 315, 149], "900 K": [396, 553, 362, 172]}, "c": {"300 K": [467, 274, 110, 19], "600 K": [584, 387, 200, 54], "900 K": [464, 454, 263, 91]}}, "conductivity_over_relaxation_time_1e18_per_ohm_m_s": {"300 K": [0.044, 0.42, 3.2, 15], "600 K": [0.024, 0.23, 2.1, 13], "900 K": [0.019, 0.15, 1.4, 10]}, "conductivity_over_relaxation_time_by_axis_1e18_per_ohm_m_s": {"a": {"300 K": [0.013, 0.12, 1.2, 13], "600 K": [0.012, 0.12, 1.2, 11], "900 K": [0.014, 0.1, 0.99, 9.1]}, "c": {"300 K": [0.11, 1.0, 7.3, 20], "600 K": [0.047, 0.47, 3.9, 16], "900 K": [0.03, 0.24, 2.2, 12]}}, "undoped_seebeck_coefficient_microvolt_per_K": {"600 K": -266, "900 K": -299}, "undoped_seebeck_coefficient_with_scattering_by_density_of_states_microvolt_per_K": {"600 K": -47, "900 K": -203}, "undoped_seebeck_coefficient_by_axis_microvolt_per_K": {"a": {"600 K": -563, "900 K": -384}, "c": {"600 K": 77, "900 K": -184}}, "undoped_conductivity_over_relaxation_time_1e18_per_ohm_m_s": {"600 K": 0.00027, "900 K": 0.016}, "undoped_conductivity_over_relaxation_time_by_axis_1e18_per_ohm_m_s": {"a": {"600 K": 0.00022, "900 K": 0.013}, "c": {"600 K": 0.00037, "900 K": 0.02}}, "undoped_carriers_of_each_sign_per_cm3": {"600 K": 4300000000000000.0, "900 K": 3.3e+17}, "fermi_level_below_the_valence_band_top_eV": {"300 K": [-0.08, -0.02, 0.06, 0.19], "600 K": [-0.24, -0.12, 0.0, 0.16], "900 K": [-0.44, -0.27, -0.09, 0.12]}, "conductivity_mass_in_electron_masses": {"300 K": [0.64, 0.67, 0.87, 1.8], "600 K": [1.2, 1.2, 1.4, 2.2], "900 K": [1.9, 1.9, 2.0, 2.8]}, "seebeck_mass_in_electron_masses": {"300 K": [0.88, 0.9, 1.1, 2.4], "600 K": [1.4, 1.4, 1.5, 2.0], "900 K": [1.7, 1.7, 1.7, 1.8]}, "highest_power_factor_over_relaxation_time_1e10_W_per_m_K2_s": {"300 K": 7.6, "600 K": 16, "900 K": 21}, "doping_at_that_power_factor_per_cm3": {"300 K": 1e+21, "600 K": 5e+20, "900 K": 6e+20}, "seebeck_coefficient_at_that_power_factor_microvolt_per_K": {"300 K": 70, "600 K": 142, "900 K": 174}, "with_a_coefficient_of_at_least_100_microvolt_per_K": {"highest_power_factor_over_relaxation_time_1e10_W_per_m_K2_s": {"300 K": 5.4}, "doping_at_that_power_factor_per_cm3": {"300 K": 1e+20}, "seebeck_coefficient_at_that_power_factor_microvolt_per_K": {"300 K": 128}}, "gap_of_these_bands_eV": 1.06}, "structure": {"cell": {"a": 5.523, "c": 8.289}, "sites": [["Ba", "1a", 0, 0, 0], ["Sr", "2d", "1/3", "2/3", 0.3486], ["Bi", "2d", "1/3", "2/3", 0.768]], "relaxed_in": "r²SCAN+rVV10", "starting_structure": "a calculated one from the Alexandria database"}, "ground_state": {"method": "r²SCAN+rVV10", "program": "dft", "energy_above_hull_meV_per_atom": 6, "magnetic_order": "none"}, "notes_on_the_results": {"notes": ["The undoped crystal's own electrons and holes change the coefficient by 10 μV/K or more up to 10¹⁸ per cm³ at 900 K, and the second set's often at heavier doping and lower temperature too. Those values hang on the gap, and on giving electrons and holes the same relaxation time. r²SCAN usually makes a gap too narrow. HSE06 gives these bands a gap of 1.01 eV.", "The bands have a gap of 1.06 eV, against a gap of 1.36 eV without spin–orbit coupling.", "Within 0.3 eV of their top, the valence bands have maxima at Γ (one valley) and at A (one valley, 0.20 eV lower). Valleys with a barrier of under 15 meV between them count as one. Where two bands cross, the interpolation can make the crossing look like a valley.", "The sums count the calculated bands' states within 1.2 eV of the band edges, with BoltzTraP2's limit on the Fermi function's argument (fd._FD_XMAX) set to 60. For the second set, our script finds the mean squared velocity at each energy in bins of 0.005 meV, on up to eight randomly shifted k-meshes.", "BoltzTraP2 interpolated the bands from 394 k-points that symmetry leaves distinct, and misses further points near the edges by about 1 meV. The crystal's lattice planes lie up to 8.3 Å apart, so each k-point near a band edge was put on a line of 20 across the zone, at right angles to those planes. As a check, the sums were repeated with lines of half as many, and with a Fourier series that is smoother from one line to the next, each time with other random shifts. That changes the given tables of Seebeck coefficients and conductivities by 4% or less, with a coefficient's size taken as at least 86 μV/K and at most 500.", "The undoped values hang on the gap, and the coefficient above all on the assumption that electrons and holes have the same relaxation time. At 600 K they hold only for a perfect crystal, since a real one's defects can outnumber so few carriers. At 300 K so few carriers cross the gap that they aren't given.", "The highest power factor is sought among the dopings of 10¹⁷ to 10²¹ per cm³ that give the coefficient the carriers' own sign, and leave the Fermi level within 0.5 eV of the gap. At 300 K it is still rising at one of those limits. At 300 K its coefficient is under 100 μV/K in size, so the carriers' own conduction of heat would leave a poor thermoelectric."]}, "run_times": {"this_property": ["r²SCAN single point, 2 runs (5 atoms): 6 s (48 k-points) and 8 s (240 k-points) on 4 vCPUs (AMD EPYC).", "r²SCAN single point with band energies, 2 runs (5 atoms, 48 k-points): 5 s (bands at 9 k-points) and 8 s (bands at 38 k-points) on 4 vCPUs (AMD EPYC).", "r²SCAN+SOC single point with band energies, 2 runs (5 atoms, 48 k-points): 7 s (bands at 31 k-points) and 16 s (bands at 86 k-points) on 16 vCPUs.", "r²SCAN+SOC single point with band energies (5 atoms, 48 k-points, bands at 12 k-points): 14 s on 4 vCPUs (AMD EPYC).", "r²SCAN+SOC single point with band energies, 2 runs (5 atoms, 48 k-points): 67 s (bands at 153 k-points) and 1.9 min (bands at 154 k-points) on 4 vCPUs (Intel Xeon).", "BoltzTraP2, band interpolation and Boltzmann transport, 3 runs (5 atoms, 7 bands): from 14 s (244 irreducible k-points) to 15 s (394 irreducible k-points) on 4 vCPUs (AMD EPYC), summing to 44 s.", "BoltzTraP2, band interpolation and search for valleys (5 atoms, 7 bands, 93 irreducible k-points): 2 s on 4 vCPUs (Intel Xeon).", "Together these used 24 vCPU-minutes."]}}